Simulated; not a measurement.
{"formula": "TlTaS3", "space_group": "Pnma", "property": "relaxed structure and ground state", "method": {"name": "r²SCAN", "program": "ABINIT 10.8.3", "in_general": "The crystal is relaxed with density functional theory in ABINIT, a plane-wave PAW code, using r²SCAN, a meta-GGA functional, with spin. DFT starts from a learned potential's guess (PET-MAD or PET-OMat) where that lies near the starting structure, and from the starting structure too where the guess goes far. A few collinear magnetic orders are tried wherever a moment survives, and the relaxation keeps the starting symmetry unless such an order lowers it. All this is at 0 K, for perfectly ordered crystals, without zero-point energy, spin–orbit coupling, a Hubbard U or long-range dispersion forces. ABINIT's PAW files are the JTH set, which was made with PBE.", "caveats": ["Spin–orbit coupling, which is left out, may narrow or close this gap. In our tests on 202 insulators with thallium, pooled over methods from PBE and r²SCAN to hybrids and G₀W₀, it took 0.15 eV off the gap in the median, and up to 1.0."]}, "values": {"volume_Å3_per_atom": 23.82, "density_g_per_cm3": 6.71, "formation_energy_eV_per_atom": -0.969, "band_gap_eV": 0.72, "least_direct_gap_eV": 0.75, "magnetic_order": "none"}, "structure": {"cell": {"a": 9.343, "b": 3.524, "c": 14.469}, "sites": [["Tl", "4c", 0.0259, 0.25, 0.1727], ["Ta", "4c", 0.3389, 0.25, 0.9309], ["S", "4c", 0.246, 0.25, 0.788], ["S", "4c", 0.3081, 0.25, 0.5002], ["S", "4c", 0.4793, 0.25, 0.098]], "relaxed_in": "r²SCAN", "starting_structure": "a measured one from the Crystallography Open Database", "before_relaxation": {"space_group": "Pnma", "cell": {"a": 9.228, "b": 3.503, "c": 14.209}, "sites": [["Tl", "4c", 0.0272, 0.25, 0.1708], ["Ta", "4c", 0.3393, 0.25, 0.9306], ["S", "4c", 0.2454, 0.25, 0.7854], ["S", "4c", 0.3105, 0.25, 0.5015], ["S", "4c", 0.4758, 0.25, 0.1]]}}, "measured": ["Measured at an unlisted temperature: a = 9.228 Å, b = 3.503 Å and c = 14.209 Å (Teske et al., Zeitschrift für anorganische und allgemeine Chemie 628, 1511, 2002; COD 1535386). The relaxed volume is 3.7% larger. In the measured cell, the relaxed fractional coordinates put every atom within 0.05 Å of its measured place."], "notes_on_the_results": {"notes": ["Relaxed TlTaS₃: space group Pnma, 20 atoms in the primitive cell, 23.82 Å³ per atom, 6.71 g/cm³", "Neighbours: Tl has 8 S at 3.14 to 3.43 Å and 2 Tl at 3.52 Å. Ta has 6 S at 2.24 to 2.75 Å [TaS₆ octahedron, uneven bonds, angles 80 to 99°]. S1 has 1 Ta at 2.24 Å and 4 Tl (2 at 3.14 and 2 at 3.23 Å). S2 has 2 Ta at 2.45 Å (92° apart) and 3 Tl (1 at 3.22 and 2 at 3.43 Å). S3 has 3 Ta (2 at 2.48 and 1 at 2.75 Å) and 1 Tl at 3.35 Å. The shortest Ta–Ta distance is 3.52 Å.", "Formation energy: −0.969 eV per atom, from hcp Tl (space group P6_3/mmc), bcc Ta (space group Im-3m) and orthorhombic S₈ (space group Fddd).", "Magnetism: no moments survive from a start with parallel spins.", "Band gap (r²SCAN): 0.72 eV, indirect, from Γ to a point near k = (0.25, 0, 0). At their nearest, the two edges' k-points lie 0.17 Å⁻¹ apart. The least direct gap is 0.75 eV, at a point near k = (0.17, 0, 0). Spin–orbit coupling, which is left out, may narrow or close this gap. In our tests on 202 insulators with thallium, pooled over methods from PBE and r²SCAN to hybrids and G₀W₀, it took 0.15 eV off the gap in the median, and up to 1.0. Here k is in the reciprocal axes of the conventional cell."]}, "run_times": {"this_calculation": ["ABINIT, r²SCAN single point, 2 runs (20 atoms): 7.2 min (12 k-points, spin-polarised, light settings) and 10 min (64 k-points) on 16 vCPUs (AMD EPYC).", "The learned potential PET-OMat, finite-difference Hessian to precondition DFT's relaxation, 2 runs (20 atoms): 8 to 10 s each on 4 vCPUs.", "ABINIT, r²SCAN relaxation, 2 runs (20 atoms): 18 min (20 k-points, 5 steps) and 19 min (40 k-points, 3 steps) on 16 vCPUs (AMD EPYC).", "ABINIT, r²SCAN single point with band energies (20 atoms, 40 k-points, bands at 112 k-points): 21 min on 16 vCPUs (AMD EPYC).", "Together these used 20 vCPU-hours."]}}